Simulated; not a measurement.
{"formula": "(NH4)2C4N12", "space_group": "C2/m", "property": "spin–orbit splittings at the band edges", "method": {"name": "r²SCAN with spin–orbit coupling", "program": "dft", "known_error": "In our tests on 11 semiconductors with no atom heavier than tellurium, r²SCAN's split-off energies were typically 5% under the measured ones (in Carrier and Wei, arXiv:cond-mat/0403409), while its gaps are usually too narrow, and its spin splittings have had only one test against measurement (Sakano et al., arXiv:1205.3005)."}, "notes": ["The bands, and so the gap, were made self-consistent with spin–orbit coupling, with no atom moved.", "The crystal has an inversion, which with time reversal keeps every level twofold, so no band's spins are split.", "Coordinates of k are in the reciprocal axes of the conventional cell."], "caution": "The crystal's structure or ground state is in some doubt; see the notes after the results.", "values": {"r²SCAN_gap_without_the_coupling_eV": 1.82, "r²SCAN_gap_with_the_coupling_eV": 1.82, "valence_top_at": "zone-boundary point k = (0, 0, 0.5)", "conduction_bottom_at": "zone-boundary point k = (0, 1, 0)", "valence_spin_splitting_meV": 0, "valence_spin_splitting_coefficient_α_eV_Å": 0, "conduction_spin_splitting_meV": 0, "conduction_spin_splitting_coefficient_α_eV_Å": 0}, "structure": {"cell": {"a": 9.665, "b": 11.47, "c": 5.901, "beta": 130.32}, "sites": [["C", "4i", 0.0958, 0, 0.4223], ["C", "4i", 0.2012, 0, 0.3268], ["H", "8j", 0.0418, 0.3471, 0.909], ["H", "8j", 0.1064, 0.2422, 0.1574], ["N", "4g", 0, 0.2959, 0], ["N", "8j", 0.0491, 0.1041, 0.4599], ["N", "8j", 0.1641, 0.4424, 0.8245], ["N", "8j", 0.248, 0.4033, 0.7299]], "relaxed_in": "r²SCAN+rVV10", "starting_structure": "a calculated one from the Materials Cloud three-dimensional crystals database, as copied in the data set Massive Atomic Diversity"}, "ground_state": {"method": "r²SCAN+rVV10", "program": "dft", "energy_above_hull_meV_per_atom": 277, "magnetic_order": "none"}, "notes_on_the_results": {"notes": ["Without the coupling, neither edge is a threefold level that lies clear of the other bands, so no split-off energy is given.", "The remaining notes are on the crystal's structure and ground state.", "In our tests on crystals of molecules, so narrow a gap in r²SCAN+rVV10 was typically 25 to 40% narrower than HSE06's, which may itself be too narrow."]}, "run_times": {"this_property": ["r²SCAN single point (26 atoms, 36 k-points): 8 s on 4 vCPUs (Intel Xeon).", "r²SCAN single point (26 atoms, 175 k-points): 5 s on 16 vCPUs (AMD EPYC).", "r²SCAN single point with band energies, 2 runs (26 atoms, 36 k-points): 4 s (bands at 29 k-points) and 8 s (bands at 94 k-points) on 16 vCPUs (Intel Xeon).", "r²SCAN+SOC single point with band energies (26 atoms, 36 k-points, with a search for the band edges over many further k-points): 11 s on 16 vCPUs (Intel Xeon).", "Together these used 8.0 vCPU-minutes."]}}